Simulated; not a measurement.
{"material": "amorphous Al₀.₉Hf₀.₁O₁.₅₅ on GaAs", "family": "amorphous insulators on silicon, germanium and other cubic channels", "design": {"channel": "GaAs", "host": "Al", "guest": "Hf", "share": 0.1, "nitrogen": 0}, "what": "one cell of amorphous Al₀.₉Hf₀.₁O₁.₅₅", "formula": "Al42Hf5O73", "method": "Quenched from the melt with the learned potential PET-MAD, which also gave the vibrations, and relaxed with its cell in r²SCAN (our DFT code). The gap with vibrations is from one snapshot, so its difference from the gap at rest is noisy. A gap is at Γ. It passes over one filled level for every 20 anions, and up to as many empty ones that are spread over fewer than ten atoms. Our DFT code is version 0.2.0, and VASP is version 6.6.1, in our patched build r10. PET-MAD gives forces in two ways, as the gradient of its energy and by a quicker direct prediction, which needn't agree with it. This cell was quenched with the gradient, and the glasses in the method's own check against measurements with the direct forces. The optical permittivity is from r²SCAN in VASP.", "check_against_measurements": {"summary": "This method failed its check, against internal photoemission from one group on 12 channels and photoemission from seven groups on silicon. Between channels, a change in the insulator's conduction edge over the channel's valence edge was 0.68 eV off (root mean square), where 0.5 was allowed and predicting no change gives 0.70. A change of insulator was 0.69 eV off for electrons, against 0.64, and 0.87 for holes, against 0.92. Without silica, both were about twice as far off as predicting no change. Against internal photoemission, the conduction edges of insulators other than silica lay 0.5 eV too low on silicon, on average, and 0.5 eV too high on germanium. Barriers for holes were 0.7 eV too high on average, and Al₂O₃'s and HfO₂'s on silicon 0.9 to 2.3 eV too high. Nine of the alloy channels weren't compared, SiGe among them. The channel's gap, which the barrier for electrons subtracts, is unchecked, as are the density, the permittivity and the bonds.", "properties": {}}, "caveats": ["By our own rule, a cell is partly crystallised if its cations' strongest Bragg peak is over half a perfect crystal's. Glassy ones have 0.15 to 0.4 of it, and some lie between.", "The hybrid's gaps of these glasses can miss those of real films by about 2 eV either way. Silica's is 9.9 eV against a measured 8.9 (Afanas'ev and Stesmans, 2000)."], "quench_ps": 13.8, "partly_crystallised": false, "density_g_cm3": 4.023, "optical_permittivity_zz": 2.971, "gap_ev": {"r2scan": 4.426, "hse06": 5.492, "dielectric_dependent_pbe0": 7.103, "dielectric_dependent_pbe0_with_vibrations": 6.884}, "cations": {"Al": {"anions_around": 4.5, "median_bond_angstrom": 1.804}, "Hf": {"anions_around": 6.6, "median_bond_angstrom": 2.113}}, "largest_force_left_ev_angstrom": 0.032, "structure_from_learned_potential": {"lattice_angstrom": [[10.989, 0.0, 0.0], [0.0, 10.989, 0.0], [0.0, 0.0, 10.989]], "sites_fractional": [["O", 0.6019, 0.8558, 0.2652], ["O", 0.9657, 0.2408, 0.1224], ["O", 0.312, 0.994, 0.6605], ["O", 0.2027, 0.5906, 0.2011], ["O", 0.6717, 0.5136, 0.6376], ["Al", 0.4358, 0.8872, 0.9042], ["Al", 0.6993, 0.4143, 0.5089], ["O", 0.8087, 0.2705, 0.2772], ["O", 0.3077, 0.9505, 0.9797], ["O", 0.1298, 0.8639, 0.8333], ["O", 0.1094, 0.151, 0.6789], ["O", 0.5073, 0.017, 0.1334], ["Al", 0.495, 0.7297, 0.7048], ["O", 0.3763, 0.7958, 0.2159], ["Al", 0.7951, 0.259, 0.1051], ["O", 0.453, 0.1729, 0.6357], ["Al", 0.5586, 0.5088, 0.2598], ["O", 0.4061, 0.427, 0.2484], ["O", 0.1693, 0.098, 0.0731], ["Al", 0.644, 0.7419, 0.3729], ["Al", 0.3296, 0.5086, 0.1267], ["Hf", 0.9682, 0.4676, 0.9169], ["Al", 0.6294, 0.9677, 0.4914], ["Al", 0.814, 0.6095, 0.1824], ["Al", 0.2377, 0.7373, 0.2703], ["O", 0.2647, 0.6951, 0.421], ["O", 0.9683, 0.6752, 0.2497], ["O", 0.3126, 0.0253, 0.2459], ["Al", 0.3336, 0.0697, 0.0915], ["O", 0.4604, 0.7411, 0.557], ["Hf", 0.9345, 0.0811, 0.7414], ["O", 0.7351, 0.9116, 0.9414], ["O", 0.3817, 0.4732, 0.4962], ["Al", 0.0751, 0.1282, 0.5222], ["O", 0.7611, 0.1082, 0.8271], ["Al", 0.3582, 0.0906, 0.5094], ["Hf", 0.7272, 0.7279, 0.9146], ["O", 0.0524, 0.8362, 0.0405], ["O", 0.6383, 0.3102, 0.7526], ["O", 0.3235, 0.6595, 0.0081], ["Al", 0.8315, 0.5539, 0.641], ["Al", 0.6923, 0.2013, 0.3618], ["Al", 0.585, 0.4689, 0.7809], ["Al", 0.0508, 0.5356, 0.2154], ["O", 0.2971, 0.1942, 0.8405], ["Al", 0.889, 0.985, 0.3708], ["O", 0.1128, 0.5981, 0.8883], ["O", 0.8566, 0.4573, 0.5088], ["O", 0.6479, 0.0332, 0.6362], ["O", 0.3619, 0.7917, 0.7885], ["Al", 0.9338, 0.8531, 0.5935], ["O", 0.625, 0.7989, 0.7686], ["Al", 0.2726, 0.4541, 0.6088], ["Al", 0.1382, 0.9637, 0.9673], ["Al", 0.4098, 0.6294, 0.4633], ["O", 0.5943, 0.4189, 0.3896], ["O", 0.131, 0.8582, 0.266], ["O", 0.8934, 0.4826, 0.7632], ["O", 0.2889, 0.4014, 0.7619], ["O", 0.8818, 0.6937, 0.5896], ["Al", 0.0442, 0.7446, 0.9045], ["Al", 0.1542, 0.6762, 0.5387], ["O", 0.4101, 0.2082, 0.0572], ["Al", 0.9096, 0.6785, 0.4226], ["O", 0.9345, 0.8389, 0.4267], ["O", 0.1303, 0.3838, 0.5989], ["O", 0.2011, 0.0476, 0.4597], ["O", 0.2375, 0.6069, 0.6566], ["O", 0.9544, 0.022, 0.5511], ["O", 0.1091, 0.8137, 0.6066], ["Al", 0.691, 0.9628, 0.7844], ["O", 0.3431, 0.2333, 0.44], ["O", 0.4934, 0.5661, 0.1108], ["O", 0.7392, 0.0492, 0.3937], ["Al", 0.1676, 0.2825, 0.7523], ["Al", 0.0583, 0.1936, 0.003], ["O", 0.4678, 0.5814, 0.7611], ["O", 0.5482, 0.2126, 0.2923], ["Al", 0.7795, 0.2673, 0.8179], ["O", 0.8631, 0.9203, 0.2153], ["O", 0.0159, 0.0788, 0.3097], ["O", 0.4947, 0.4061, 0.9109], ["O", 0.0466, 0.5863, 0.4612], ["O", 0.5082, 0.0122, 0.8373], ["Al", 0.6108, 0.1899, 0.6453], ["Al", 0.4428, 0.3325, 0.3758], ["O", 0.6362, 0.3094, 0.0765], ["Al", 0.6063, 0.4595, 0.0268], ["Al", 0.9901, 0.8269, 0.1888], ["Al", 0.5578, 0.1788, 0.1317], ["Al", 0.4555, 0.9408, 0.2732], ["O", 0.0007, 0.251, 0.4526], ["O", 0.6803, 0.2542, 0.5163], ["O", 0.8337, 0.3309, 0.9547], ["Al", 0.1663, 0.0128, 0.3078], ["Al", 0.2307, 0.8649, 0.7069], ["O", 0.6725, 0.5463, 0.9036], ["O", 0.7705, 0.6448, 0.3428], ["Al", 0.4446, 0.7191, 0.0925], ["O", 0.6942, 0.5053, 0.1656], ["O", 0.8893, 0.2482, 0.7065], ["O", 0.853, 0.9115, 0.7237], ["O", 0.5359, 0.8044, 0.0003], ["O", 0.6876, 0.825, 0.4956], ["Al", 0.0166, 0.4122, 0.4786], ["Hf", 0.2962, 0.571, 0.8509], ["O", 0.2777, 0.4279, 0.0003], ["O", 0.5215, 0.6394, 0.3474], ["O", 0.0338, 0.4073, 0.3054], ["Al", 0.3685, 0.3088, 0.9361], ["O", 0.9396, 0.522, 0.0954], ["O", 0.7605, 0.7346, 0.0965], ["Al", 0.9715, 0.2493, 0.2896], ["Al", 0.3923, 0.0927, 0.7589], ["Hf", 0.6982, 0.9293, 0.1187], ["O", 0.0809, 0.3162, 0.8929], ["O", 0.021, 0.0686, 0.9074], ["O", 0.4761, 0.9943, 0.4319], ["O", 0.8978, 0.6914, 0.8828], ["O", 0.7184, 0.111, 0.1176]]}, "structure_after_r2scan": {"lattice_angstrom": [[10.743, 0.116, -0.024], [0.116, 11.052, 0.072], [-0.024, 0.072, 11.104]], "sites_fractional": [["O", 0.6029, 0.8534, 0.2624], ["O", 0.9666, 0.246, 0.1254], ["O", 0.3149, 0.9996, 0.6563], ["O", 0.2076, 0.5895, 0.1994], ["O", 0.6689, 0.5217, 0.6347], ["Al", 0.4333, 0.8802, 0.9013], ["Al", 0.7003, 0.4076, 0.5214], ["O", 0.8076, 0.2678, 0.2801], ["O", 0.3076, 0.9508, 0.9776], ["O", 0.1256, 0.8736, 0.8276], ["O", 0.1128, 0.1463, 0.6786], ["O", 0.5074, 0.0193, 0.1339], ["Al", 0.4947, 0.7308, 0.6987], ["O", 0.3753, 0.7941, 0.2146], ["Al", 0.7923, 0.2622, 0.1099], ["O", 0.4633, 0.1757, 0.6434], ["Al", 0.5619, 0.4999, 0.264], ["O", 0.408, 0.4176, 0.2588], ["O", 0.1664, 0.0999, 0.065], ["Al", 0.6418, 0.7379, 0.3705], ["Al", 0.3288, 0.4908, 0.14], ["Hf", 0.9664, 0.4769, 0.9185], ["Al", 0.6287, 0.9614, 0.4851], ["Al", 0.8148, 0.6146, 0.1828], ["Al", 0.2383, 0.7342, 0.2723], ["O", 0.2645, 0.688, 0.4205], ["O", 0.9731, 0.6778, 0.2476], ["O", 0.3092, 0.0264, 0.2399], ["Al", 0.3327, 0.0706, 0.0859], ["O", 0.4623, 0.7368, 0.5514], ["Hf", 0.9359, 0.0799, 0.738], ["O", 0.7339, 0.9177, 0.936], ["O", 0.3875, 0.4669, 0.5028], ["Al", 0.0787, 0.125, 0.523], ["O", 0.7396, 0.12, 0.7931], ["Al", 0.3604, 0.086, 0.5123], ["Hf", 0.7261, 0.7318, 0.9168], ["O", 0.0536, 0.8378, 0.035], ["O", 0.642, 0.3239, 0.7483], ["O", 0.3238, 0.6821, 0.987], ["Al", 0.8316, 0.5569, 0.6404], ["Al", 0.6927, 0.2034, 0.3711], ["Al", 0.5875, 0.4752, 0.7815], ["Al", 0.0528, 0.5356, 0.2168], ["O", 0.2951, 0.1906, 0.8415], ["Al", 0.8875, 0.9834, 0.3609], ["O", 0.1132, 0.5997, 0.8838], ["O", 0.8592, 0.4531, 0.5173], ["O", 0.6402, 0.0183, 0.6281], ["O", 0.3628, 0.7991, 0.7775], ["Al", 0.9327, 0.8548, 0.5924], ["O", 0.6247, 0.795, 0.7684], ["Al", 0.2776, 0.4483, 0.6165], ["Al", 0.1357, 0.9681, 0.9641], ["Al", 0.4127, 0.6218, 0.4656], ["O", 0.6021, 0.4083, 0.3938], ["O", 0.1297, 0.857, 0.2639], ["O", 0.8816, 0.4838, 0.7689], ["O", 0.29, 0.3961, 0.7697], ["O", 0.8867, 0.6941, 0.5895], ["Al", 0.0476, 0.749, 0.9001], ["Al", 0.1554, 0.673, 0.5409], ["O", 0.4079, 0.2107, 0.0545], ["Al", 0.9116, 0.6829, 0.4227], ["O", 0.9349, 0.8418, 0.4268], ["O", 0.1318, 0.3807, 0.6039], ["O", 0.2028, 0.0412, 0.4572], ["O", 0.2382, 0.6001, 0.6577], ["O", 0.9568, 0.0221, 0.5554], ["O", 0.1121, 0.8126, 0.6049], ["Al", 0.6842, 0.9585, 0.7775], ["O", 0.3399, 0.2313, 0.451], ["O", 0.4793, 0.5617, 0.1141], ["O", 0.7381, 0.0477, 0.3924], ["Al", 0.1606, 0.2812, 0.7518], ["Al", 0.0514, 0.1981, 0.0008], ["O", 0.4671, 0.5854, 0.7586], ["O", 0.5456, 0.2076, 0.2995], ["Al", 0.7834, 0.2784, 0.8169], ["O", 0.8639, 0.9233, 0.21], ["O", 0.0137, 0.0797, 0.3084], ["O", 0.4916, 0.4125, 0.911], ["O", 0.048, 0.5844, 0.4607], ["O", 0.5087, 0.0047, 0.8364], ["Al", 0.6272, 0.1786, 0.661], ["Al", 0.4442, 0.326, 0.3872], ["O", 0.6284, 0.3195, 0.0934], ["Al", 0.6021, 0.4645, 0.0282], ["Al", 0.9902, 0.826, 0.1804], ["Al", 0.5544, 0.1828, 0.138], ["Al", 0.4535, 0.9392, 0.2703], ["O", 0.0068, 0.2504, 0.4524], ["O", 0.6903, 0.2468, 0.5271], ["O", 0.8278, 0.331, 0.9588], ["Al", 0.1652, 0.0089, 0.3078], ["Al", 0.2298, 0.8727, 0.702], ["O", 0.6703, 0.5526, 0.9083], ["O", 0.7747, 0.6433, 0.3415], ["Al", 0.4379, 0.7173, 0.09], ["O", 0.6919, 0.5156, 0.164], ["O", 0.9047, 0.2527, 0.7194], ["O", 0.8523, 0.9107, 0.7243], ["O", 0.5385, 0.803, 0.0044], ["O", 0.6897, 0.8188, 0.4899], ["Al", 0.0202, 0.4104, 0.4795], ["Hf", 0.3005, 0.5689, 0.8545], ["O", 0.2761, 0.4312, 0.0058], ["O", 0.5228, 0.6308, 0.3477], ["O", 0.037, 0.4075, 0.3067], ["Al", 0.3636, 0.3114, 0.9299], ["O", 0.9404, 0.524, 0.0973], ["O", 0.7681, 0.7419, 0.0953], ["Al", 0.9741, 0.2501, 0.2911], ["Al", 0.3946, 0.0938, 0.7582], ["Hf", 0.6945, 0.9332, 0.1127], ["O", 0.0789, 0.3209, 0.8941], ["O", 0.0098, 0.0736, 0.9083], ["O", 0.4724, 0.9889, 0.4276], ["O", 0.9002, 0.6891, 0.886], ["O", 0.7166, 0.1156, 0.1105]]}, "run_times": ["r²SCAN and HSE06 on the channel's crystal in our DFT code (8 atoms): 46 s on 16 vCPUs (Intel Xeon).", "melt and quench of the insulator on the channel with PET-MAD, 10 runs (253 atoms): 1,034 to 4,592 s each on 16 vCPUs (AMD EPYC).", "r²SCAN relaxation of the stack in our DFT code, 10 runs (253 atoms): 225 to 399 s each on 16 vCPUs (AMD EPYC, Intel Xeon).", "melt, quench and vibrations of the glass with PET-MAD, on its energy's gradient, 6 runs (120 atoms): 5,559 to 5,728 s each on 4 vCPUs (AMD EPYC).", "r²SCAN relaxation of the glass in our DFT code, 6 runs (120 atoms): 136 to 316 s each on 16 vCPUs (AMD EPYC, Intel Xeon).", "levels of the glass in our DFT code, once with HSE06 and twice with dielectric-dependent PBE0, 6 runs (120 atoms): 265 to 451 s each on 16 vCPUs (AMD EPYC, Intel Xeon)."]}